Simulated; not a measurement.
{"material": "amorphous Ge₃₁Se₆₃Te₆", "nominal_atomic_percent": {"Ge": 31.0, "Se": 63.0, "Te": 6.0}, "how_its_cells_were_made": "A learned potential (a NEP) cooled 6 melts of about 100 atoms (starting temperature 1200 K) at 0.7 K/ps, under 0.3 GPa, and another, PET-MAD, annealed them. VASP, in r²SCAN+rVV10 without spin, then relaxed each glass's atoms and volume at 0 K. The melts were cooled under a load, which was chosen to bring six trial glasses near their measured densities. So fast a quench leaves more disorder than a real glass has, and the composition may really crystallise or unmix.", "cell": "Number 6 of 6. One cell's values scatter about the glass's.", "atoms_in_the_cell": {"Ge": 31, "Se": 63, "Te": 6}, "structure": {"method": "A learned potential's quench, last relaxed in r²SCAN+rVV10 by our DFT code.", "cubic_cell_side_angstrom": 14.603, "positions_angstrom": {"Ge": [[8.18, 5.0, 12.93], [9.52, 8.38, 7.5], [2.82, 5.81, 7.14], [10.66, 13.03, 6.4], [0.95, 3.52, 5.28], [14.43, 8.81, 11.14], [6.58, 13.85, 1.03], [6.85, 8.55, 13.25], [13.08, 11.43, 1.99], [4.0, 13.69, 2.85], [0.38, 6.27, 12.95], [1.52, 0.45, 4.9], [11.95, 2.32, 0.99], [14.17, 4.69, 2.05], [13.34, 12.13, 12.82], [8.23, 7.23, 4.21], [11.35, 13.93, 0.5], [5.32, 6.26, 4.24], [9.21, 1.17, 6.69], [8.8, 1.47, 13.02], [8.57, 3.33, 9.7], [13.59, 11.27, 5.74], [6.64, 10.68, 10.41], [2.45, 8.64, 8.32], [10.11, 8.87, 10.7], [0.3, 2.83, 13.74], [3.23, 0.46, 10.27], [5.73, 2.15, 10.07], [14.43, 0.5, 10.97], [6.64, 0.2, 4.13], [8.82, 7.74, 0.73]], "Se": [[9.62, 5.61, 0.13], [12.67, 12.52, 7.53], [6.06, 9.03, 8.75], [9.85, 1.17, 1.03], [4.87, 13.49, 5.05], [3.59, 12.71, 10.57], [13.26, 0.4, 1.43], [7.28, 5.26, 3.3], [3.48, 5.91, 2.77], [7.26, 1.96, 5.55], [0.39, 9.73, 9.03], [11.98, 3.94, 2.67], [2.16, 7.84, 6.08], [10.84, 11.72, 1.27], [12.44, 1.64, 10.42], [13.88, 6.46, 0.47], [13.12, 12.8, 3.95], [9.79, 11.24, 5.09], [9.52, 6.52, 6.02], [4.08, 10.33, 8.18], [4.74, 12.31, 1.1], [9.85, 8.29, 2.77], [7.37, 13.98, 13.48], [11.53, 13.69, 12.76], [6.56, 6.53, 12.03], [4.34, 1.83, 11.92], [1.21, 1.2, 9.2], [9.09, 13.81, 8.02], [8.96, 11.06, 10.67], [3.1, 6.63, 9.38], [12.57, 3.19, 13.46], [1.59, 4.32, 12.45], [12.64, 9.91, 12.34], [11.73, 8.77, 8.17], [4.82, 4.91, 6.14], [9.9, 3.2, 7.75], [5.44, 10.24, 12.46], [1.69, 13.85, 2.82], [0.98, 0.69, 13.07], [14.07, 1.7, 4.94], [13.41, 6.65, 11.2], [0.03, 12.05, 0.28], [8.11, 13.46, 2.84], [9.14, 9.26, 13.47], [6.21, 8.4, 4.74], [8.31, 10.31, 6.68], [6.43, 4.33, 9.45], [1.0, 4.3, 7.5], [7.02, 3.09, 13.62], [3.0, 2.32, 4.87], [1.68, 13.61, 6.83], [9.88, 4.45, 11.32], [0.23, 5.51, 4.17], [6.47, 8.08, 0.93], [0.04, 12.7, 10.94], [8.42, 7.52, 9.4], [10.71, 0.4, 5.03], [4.58, 1.08, 8.35], [5.35, 1.11, 2.21], [7.9, 1.13, 10.35], [5.82, 12.81, 9.72], [1.64, 9.52, 2.77], [1.01, 2.95, 1.41]], "Te": [[13.67, 8.99, 2.78], [1.9, 8.36, 12.63], [2.99, 7.94, 1.34], [13.13, 1.73, 7.94], [1.59, 11.26, 5.87], [12.75, 8.81, 5.64]]}}, "density": {"method": "The volume that VASP's r²SCAN+rVV10 gave after the learned potential's quench.", "known_error": "It was about 4% under the measured density in 32 chalcogenide glasses and films.", "g_per_cm3": 4.26}, "thermal_conductivity": {"method": "Calculated by the harmonic theory of Allen and Feldman, in r²SCAN+rVV10 without spin, by our plane-wave PAW DFT code. That relaxed the cell's atoms again at its volume, to 0.003 eV/Å, and found its force constants by perturbation theory, at 300 eV and Γ. They were interpolated to 4×4×4 wavevectors. The long-ranged forces of the Born charges are left out in this cell, where the filled and empty levels at that k-point, which may be a defect's, lie within 0.5 eV, and the levels there are smeared by 0.05 eV. A mode's diffusivity sums its couplings to the others by the heat flux, and we gave that sum's delta function a Gaussian's standard deviation of 0.39 meV, which is four spacings of the lower half of the modes. The modes have Bose–Einstein statistics, and the structure is frozen at every temperature. Anharmonicity, the long free paths of sound waves, any electrons' heat and a film's interfaces are left out.", "known_error": "It usually reads low, and it failed its check on changes. For about 35 chalcogenide glasses and films at room temperature, it gave a median of about 0.75 of the measured value, and 0.6 to 1.15 for eight in ten. Most bulk selenides read about 0.7, as did Ge₂Sb₂Te₅, the best-measured film, while one laboratory's films and two Te-rich glasses mostly read high. It followed the changes among bulk Ge–Ga–Se glasses, but among like tellurides it did worse than assuming none. Other temperatures are unchecked, and many such glasses soften or crystallise below 600 K.", "at_300_k_w_per_m_k": 0.141, "along_x_y_and_z_at_300_k_w_per_m_k": [0.124, 0.146, 0.152], "by_temperature_w_per_m_k": {"100 K": 0.126, "150 K": 0.134, "200 K": 0.138, "250 K": 0.14, "300 K": 0.141, "400 K": 0.142, "500 K": 0.142, "600 K": 0.143}}, "run_times": ["r²SCAN+rVV10 relaxation, perturbation theory and Allen–Feldman sums in our DFT code (100 atoms): 982 s on 16 vCPUs (AMD EPYC)."]}